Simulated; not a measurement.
{"formula": "Y10Sb3Te3", "space_group": "P-62m", "property": "electric field gradients and quadrupole couplings", "method": {"name": "r²SCAN+rVV10", "program": "dft", "known_error": "In our tests on 74 crystals, none a known magnet or with a U, 83 quadrupole couplings lay typically 10% from the measured ones, but small ones can be far off, and in four salts with nearly degenerate d orbitals Fe's Mössbauer splittings were mostly 1.6 to 3 times too large."}, "notes": ["The gradients are for atoms at rest. Vzz is the tensor's principal value of largest size. A coupling is the size of eQVzz/h, for the isotope's tabulated quadrupole moment Q (Stone, IAEA, INDC(NDS)-0833, 2021). A site's number counts its element's sites in the structure's order.", "Spin–orbit coupling is left out, which can move the gradients at and beside Sb and Te. In our tests it moved some heavy elements' by next to nothing, and Bi's in Bi₂Se₃ by over half.", "The gradients are those of the magnetic state, whose order, uneven filling of the orbitals or slight distortion can give a site a gradient or an asymmetry that the structure's symmetry forbids. Where it makes a site's atoms differ, the largest is given. An NQR line leaves out the hyperfine field of that order, which would split it."], "caution": "Some of these results are doubtful; see the notes after them.", "structure": {"cell": {"a": 8.997, "c": 6.191}, "sites": [["Y", "3f", 0.252, 0, 0], ["Y", "3g", 0.7473, 0, 0.5], ["Y", "4h", "1/3", "2/3", 0.2491], ["Sb", "3f", 0.6144, 0, 0], ["Te", "3g", 0.3843, 0, 0.5]], "relaxed_in": "r²SCAN+rVV10", "starting_structure": "a calculated one from the Alexandria database"}, "values": {"sites": {"Y1": {"Vzz_1e21_V_per_m2": -6.68, "asymmetry": 0.83}, "Y2": {"Vzz_1e21_V_per_m2": -2.99, "asymmetry": 0.24}, "Y3": {"Vzz_1e21_V_per_m2": 4.73, "asymmetry": 0.0}, "Sb": {"Vzz_1e21_V_per_m2": 4.45, "asymmetry": 0.36, "Vzz_axis": "along c", "isotope": "121Sb", "quadrupole_coupling_size_MHz": 58.5, "highest_NQR_line_MHz": 17.1}, "Te": {"Vzz_1e21_V_per_m2": 1.4, "asymmetry": 0.12}}}, "ground_state": {"method": "r²SCAN+rVV10", "program": "dft", "energy_above_hull_meV_per_atom": 39, "magnetic_order": "antiferromagnetic"}, "notes_on_the_results": {"notes": ["By Löwdin's projections, Sb's p orbital along the axis of Vzz holds 1.28 electrons, and the two across it 1.29 each on average. These counts move charge from anions to cations, so they compare only between sites with like neighbours, and to about 0.03 electron. In our tests an imbalance of under 0.2 electron followed the gradient poorly.", "At Y1, Y2, Y3 and Te, a coarser mesh of k-points may change the gradient by up to a quarter, or by 0.04 × 10²¹ V/m² where it is small.", "Where the asymmetry is near 1, Vzz's sign and axis say little.", "The remaining notes are on the crystal's structure and ground state.", "DFT often gives a metal weak moments that the real one lacks, so this one's may not be real."]}, "run_times": {"this_property": ["r²SCAN+rVV10 single point with electric field gradients, 2 runs (32 atoms, spin-polarised): 2.3 min (180 k-points) and 2.7 min (100 k-points) on 16 vCPUs (AMD EPYC).", "r²SCAN+rVV10 single point (32 atoms, 144 k-points, spin-polarised): 3.3 min on 16 vCPUs (AMD EPYC).", "Together these used 2.2 vCPU-hours."]}}